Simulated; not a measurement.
{"formula": "CoSb2O3I2", "space_group": "P-1", "property": "effective masses", "method": {"name": "r²SCAN+U+rVV10 without spin–orbit coupling or phonons, as the bare bands' conductivity masses, averaged over each edge's carriers at 300 K", "program": "The DFT code and BoltzTraP2 26.3.1", "known_error": "We have no test on magnets, whose masses depend strongly on the functional and the U."}, "notes": ["A carrier's mass is the harmonic mean over directions.", "The distance to the next band is the least at one k-point, among the states within 0.1 eV of the edge.", "Spin–orbit coupling on its heavy atoms can change the masses markedly.", "The moments are held in their order, which a real crystal may have lost at 300 K. Another order, even of nearly the same energy, can halve or double a heavy mass.", "These masses can depend strongly on the U, and with the same U two codes differed by a quarter in one of our tests. Real carriers in such a crystal may hop as small polarons, which are left out.", "Coordinates of k are in the reciprocal axes of the conventional cell.", "The remaining notes are on the crystal's structure and ground state.", "In our tests on oxides, the gap in r²SCAN with a U missed measured ones by 0.5 eV on average, and was about as often too wide as too narrow.", "With spin–orbit coupling a gap in r²SCAN+U+rVV10 is usually too narrow, so it needn't be nearer the real one than the gap without.", "r²SCAN+U+rVV10 can choose the wrong magnetic order, or give one to a crystal that really has none."], "caution": "The crystal's structure or ground state is in some doubt; see the notes after the results.", "values": {"electron_mass_mₑ": 1.2, "electron_masses_by_direction_mₑ": {"at 9° from [1−10]": 0.72, "at 26° from [110]": 1.1, "at 10° from the normal to the ab plane": 4.0}, "electron_mass_within_layers_mₑ": 0.89, "electron_density_of_states_mass_mₑ": 2.2, "effective_density_of_conduction_states_at_300_K_per_cm3": 8.2e+19, "conduction_bottom_at": "near k = (0, 0.2, 0.53)", "distance_to_the_next_conduction_band_of_its_spin_eV": 0.22, "hole_mass_mₑ": 1.5, "hole_masses_by_direction_mₑ": {"at 14° from [110]": 0.98, "at 24° from [1−10]": 1.1, "at 14° from the normal to the ab plane": 8.7}, "hole_mass_within_layers_mₑ": 1.1, "hole_density_of_states_mass_mₑ": 2.1, "effective_density_of_valence_states_at_300_K_per_cm3": 7.4e+19, "valence_top_at": "zone-boundary point k = (0.5, 0, 0.5)", "distance_to_the_next_valence_band_of_its_spin_eV": 0.04}, "structure": {"cell": {"a": 5.16, "b": 8.42, "c": 8.814, "alpha": 79, "beta": 83.84, "gamma": 89.39}, "sites": [["Co", "2i", 0.0464, 0.2539, 0.4951], ["Sb", "2i", 0.4086, 0.9267, 0.6804], ["Sb", "2i", 0.413, 0.5014, 0.6813], ["O", "2i", 0.2788, 0.443, 0.4824], ["O", "2i", 0.2789, 0.7289, 0.6083], ["O", "2i", 0.2806, 0.0678, 0.4817], ["I", "2i", 0.1555, 0.8115, 0.2076], ["I", "2i", 0.2425, 0.3257, 0.1277]], "relaxed_in": "r²SCAN+U+rVV10 (U = 2.3 eV on Co)", "starting_structure": "a calculated one from the Open Quantum Materials Database"}, "ground_state": {"method": "r²SCAN+U+rVV10", "program": "dft", "energy_above_hull_meV_per_atom": 0, "magnetic_order": "antiferromagnetic"}, "notes_on_the_results": {"notes": ["The remaining notes are on the crystal's structure and ground state.", "The lowest calculated mixture of competing phases rests on the fitted energy of Co, with which that metal's compounds are usually off by 0.1 eV for each of its atoms, and seldom by over 0.3. Alloys and other metal-rich compounds of Co are left out in r²SCAN+U+rVV10, and one of them might lower the mixture."]}, "run_times": {"this_property": ["r²SCAN+U+rVV10 single point with band energies, 6 runs (16 atoms, 112 k-points, spin-polarised): from 77 s (bands at 1 k-point) to 2.7 min (bands at 320 k-points) on 16 vCPUs (Intel Xeon), summing to 12 min.", "BoltzTraP2, band interpolation and Boltzmann transport (16 atoms, 12 bands, 614 irreducible k-points): 8 s on 4 vCPUs (Intel Xeon).", "Together these used 3.2 vCPU-hours."]}}